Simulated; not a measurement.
{"formula": "Ge7Si9", "space_group": "P1", "property": "refractive index and optical absorption", "method": {"name": "r²SCAN by independent particles, moved to HSE06's gap, without excitons, local fields, phonons or spin–orbit coupling", "program": "dft", "known_error": "In our tests on 54 crystals with direct gaps over 1.2 eV, it missed the refractive index measured below the gap by 3% on average, while Abbe numbers were about a quarter too high, and absorption near the edge was often only half the measured."}, "notes": ["The onsets share the error of HSE06's gap. In our tests on 150 semiconductors to which it gave 1 to 4 eV, HSE06 missed the measured gap by 0.3 eV on average, and was up to about 1 eV too narrow in ionic ones."], "caution": "Some of these results are doubtful; see the notes after them.", "values": {"refractive_index_at_long_wavelengths": 3.5, "electronic_permittivity": 12.2, "refractive_index_at_589_nm": 4.1, "refractive_index_at_589_nm_by_polarisation": {"nearly perpendicular to the ab plane": 4.09, "at 7° from b": 4.09, "along a": 4.12}, "birefringence_at_long_wavelengths": 0.005, "birefringence_at_589_nm": 0.029, "abbe_number": null, "onset_of_direct_absorption_at_1_per_μm_eV": 2.34, "onset_above_band_gap_eV": 1.31, "onset_of_direct_absorption_at_10_per_μm_eV": 2.71, "direct_absorption_at_589_nm_per_μm": 0.42, "efficiency_of_an_ideal_solar_cell_0.5_μm_thick_by_direct_absorption_percent": 8.7}, "structure": {"cell": {"a": 7.827, "b": 7.83, "c": 11.069, "alpha": 89.99, "beta": 89.99, "gamma": 90}, "sites": [["Ge", "1a", 0, 0, 0], ["Ge", "1a", 0.0001, 0.004, 0.4937], ["Ge", "1a", 0.0028, 0.5059, 0.4951], ["Ge", "1a", 0.2485, 1, 0.6246], ["Ge", "1a", 0.2507, 0.2586, 0.7467], ["Ge", "1a", 0.4951, 0.2587, 0.3729], ["Ge", "1a", 0.4982, 0.7546, 0.8748], ["Ge", "1a", 0.4992, 0.0001, 0.4965], ["Ge", "1a", 0.502, 0.2548, 0.8774], ["Ge", "1a", 0.7468, 0.5058, 0.6237], ["Ge", "1a", 0.7507, 0.0039, 0.6263], ["Ge", "1a", 0.7504, 0.5097, 0.1217], ["Ge", "1a", 0.7522, 0.2531, 0.2472], ["Ge", "1a", 0.9972, 0.2586, 0.8746], ["Si", "1a", 0.0008, 0.751, 0.8724], ["Si", "1a", 0.0026, 0.5092, 0.9985], ["Si", "1a", 0.0035, 0.2551, 0.3702], ["Si", "1a", 0.2469, 0.2556, 0.2448], ["Si", "1a", 0.247, 0.751, 0.7492], ["Si", "1a", 0.2487, 0.5059, 0.1231], ["Si", "1a", 0.2503, 0.754, 0.2471], ["Si", "1a", 0.2521, 0.5096, 0.622], ["Si", "1a", 0.2521, 0.0039, 0.1254], ["Si", "1a", 0.4966, 0.5058, 0.0009], ["Si", "1a", 0.4966, 0.5096, 0.4977], ["Si", "1a", 0.499, 0.0035, 0.0024], ["Si", "1a", 0.499, 0.7513, 0.3705], ["Si", "1a", 0.7468, 0.0003, 0.1243], ["Si", "1a", 0.7486, 0.2559, 0.7493], ["Si", "1a", 0.7486, 0.7565, 0.2494], ["Si", "1a", 0.7522, 0.7536, 0.7515], ["Si", "1a", 0.9999, 0.7548, 0.3681]], "relaxed_in": "r²SCAN", "starting_structure": "a calculated one from the Open Quantum Materials Database"}, "ground_state": {"method": "r²SCAN", "program": "dft", "energy_above_hull_meV_per_atom": 9, "magnetic_order": "none"}, "notes_on_the_results": {"notes": ["Every transition is moved up by 0.34 eV, which makes the least direct gap 1.11 eV, as in HSE06. The band gap in HSE06 is 1.02 eV, and without phonons nothing is absorbed between the two.", "The transition across r²SCAN's least direct gap, at Γ, is weak: its Kane energy 2|p|²/m is 0.02 eV, as a mean over polarisations. Several states lie at each end, and the Kane energy is summed over those at one end. The first transition at that point whose mean Kane energy is 1 eV or more lies 1.39 eV higher.", "Direct absorption that is under 1 per μm, but can still matter in a thick piece, begins at the least direct gap of 1.11 eV.", "Some polarisation reaches 1 per μm at 2.28 eV, and at 2.39 eV all of them do, a spread of 0.11 eV. The first polarisation lies at 7° from a and the last at 30° from c, 89° apart.", "Up to 8 eV, the mean ε₂, smoothed, has a peak of 39 at 4.4 eV.", "Light of 589 nm lies above the direct gap, so the index there is the real part of a complex one, which we haven't tested and which can change fast with the wavelength. The mean index rises by 0.7698 from 656 to 486 nm, for an Abbe number of 4.0, which doesn't count, since the crystal absorbs at or near those wavelengths.", "Sunlight (AM1.5G) offers 46.9 mA/cm² above the band gap of 1.02 eV, of which a film 500 nm thick on a mirror, with no reflection at its front, absorbs 13.6 by direct transitions. With only the radiative loss of a perfect absorber with that gap, a film's efficiency would be 8.7%.", "Spin–orbit coupling, which is left out, narrows the band gap by 0.05 eV, and may move the onsets by as much.", "The remaining notes are on the crystal's structure and ground state.", "At its size, the gap in r²SCAN is typically 20 to 40% too narrow, by our tests, and can be under half the real one."]}, "run_times": {"this_property": ["HSE06 single point with band energies (32 atoms, 18 k-points, bands at 7 k-points): 81 s on 32 vCPUs (AMD EPYC).", "r²SCAN single point with independent-particle optics, 2 runs (32 atoms, 60 k-points): 72 s (1 k-point for the optics, 45 empty bands) and 35 min (128 empty bands) on 16 vCPUs (AMD EPYC).", "Together these used 10 vCPU-hours."]}}